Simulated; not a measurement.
{"material": "amorphous SiO₂/largely crystalline HfO₂ with an oxide layer of 50% Be and 50% Ti", "family": "dipole layers between amorphous silica and largely crystalline hafnia", "design": {"dopant": "Ti", "codopant": "Be", "share": 50}, "added_cations_1e14_per_cm2": {"Be": 3.63, "Ti": 3.63}, "method": "Learned potentials made this structure. NEP89 quenched the two films, and PET-MAD relaxed them, and then, with every mass set to 25 u, melted the middle of the stack at 5000 K, held it at 3200 K for 4.5 ps, cooled it to 1400 K in 9 ps and then to 100 K, and relaxed it. r²SCAN at 500 eV (PAW, Γ point, dipole correction) then relaxed it for up to 12 steps, towards 0.12 eV/Å. Atoms tagged 0 stayed where the potentials put them, and those tagged 2 moved as one body. The undoped stacks' and crystalline oxides' values were calculated beforehand in the DFT code, with the same PAW files. A threshold shift is the vacuum step of a blank, which is the same stack with a layer of HfO₂, less this stack's.", "check_against_measurements": "This method missed its check: for six elements, differences between mean shifts were 0.32 V off, where 0.25 was allowed and predicting no change gives 0.44. That supports a large change's direction, and not its size. The other quantities are unchecked. No measured shift was compared for Be. Measured with Ti alone, in other stacks: about +0.25 V for 1 nm of its oxide (Maeng et al., Applied Physics Letters 96, 082905, 2010).", "limits": "There is no silicon channel, gate metal or fixed charge, and the layer was put at the interface by hand. The potentials have no explicit long-range electrostatics. PET-MAD's energies favour large dipoles more than r²SCAN's do, so it probably exaggerates differences between layers. The slab's free faces can set its gap. The melt's height is fixed by an assumed volume for each oxide, which the added thickness mostly repeats.", "note": "This is one small glass. Its step scatters from glass to glass by 0.6 to 1.2 V, depending on the layer, so only the mean of many is a prediction. A state's shares are as the DFT code divides it among the atoms, and another division would give other shares.", "zero_of_the_shifts": "The blank only adds HfO₂ to HfO₂, which should shift nothing, yet its vacuum step lies 0.26 ± 0.05 V from that of the stack with no layer, for an unknown cause. So the zero of these shifts is unsure by about that much, and those from the blank were mostly more negative than the measured ones.", "threshold_shift_of_all_cells_V": {"mean": 0.081, "standard_error": 0.068, "cells": 128, "mean_from_the_stack_with_no_layer": 0.345}, "r2SCAN": {"vacuum_step_hafnia_less_silica_eV": -0.997, "slab_gap_eV": 2.583, "highest_filled_state_shares": {"O": 0.95, "Si": 0.0, "Hf": 0.05, "Be": 0.0, "Ti": 0.0}, "lowest_empty_state_shares": {"O": 0.21, "Si": 0.0, "Hf": 0.03, "Be": 0.0, "Ti": 0.75}, "threshold_shift_V": -0.621, "largest_force_left_eV_per_angstrom": 0.104, "dopants": {"Be": {"effective_coordination_number": 3.56, "oxygen_bond_angstrom": 1.638, "share_of_its_oxygens_on_Si": 0.42, "share_of_its_oxygens_on_Hf": 0.58}, "Ti": {"effective_coordination_number": 4.67, "oxygen_bond_angstrom": 1.901, "share_of_its_oxygens_on_Si": 0.31, "share_of_its_oxygens_on_Hf": 0.56}}, "Si_O_Si_bridges": 41, "oxygens_on_one_Si": 14, "O_O_bonds": 0}, "structure_from_the_learned_potentials": {"cell_angstrom": [10.5, 10.5, 28.0], "elements": "O O O O Si O Si O O O O O Si O O Si Si Si O Si Si O O O Si O Si O O Si O O O Si O O O O O Si Si O O Si O O O O O Si Si O O O O O O Si Si O Si O O O Si Si O O Si O O Si O O Hf Hf O O O O O O O O O Hf Hf O Hf O Hf Hf Hf Hf O O Hf O Hf O O O O O O O O Hf Hf O Hf Hf Hf O O O Hf O O O O O O Hf O Hf O O O O O O Hf Hf O O O Hf O O O O Hf Hf Be O O Be O O Be Ti O O Be Ti O Ti O O O O Ti O", "tags": "10110000110111101011100100001110110111110001000101110100000011100101001011211212112221121211122221221211121222221122222121121111121221211112221211111111111111111111", "positions_angstrom": [[5.488, 7.409, 9.803], [8.443, 6.073, 7.681], [2.212, 0.804, 15.913], [5.01, 9.405, 11.416], [9.724, 2.888, 8.162], [2.887, 0.908, 7.867], [4.263, 3.494, 6.834], [10.034, 6.24, 5.671], [0.607, 8.975, 10.084], [2.426, 0.003, 10.809], [4.219, 4.968, 6.168], [9.448, 6.478, 10.232], [3.558, 1.824, 9.14], [7.25, 8.088, 11.96], [2.949, 7.891, 10.212], [7.697, 0.242, 5.692], [1.947, 1.413, 11.512], [8.454, 5.959, 6.048], [6.39, 1.037, 11.962], [4.556, 5.232, 11.81], [3.168, 7.276, 16.492], [3.634, 6.554, 8.029], [2.22, 6.694, 5.865], [0.413, 1.935, 11.33], [1.938, 1.7, 6.78], [7.77, 4.581, 5.457], [6.352, 8.117, 5.951], [4.83, 7.526, 5.807], [7.609, 4.661, 9.801], [5.774, 0.204, 10.724], [8.352, 2.861, 11.649], [3.028, 2.708, 6.078], [8.91, 8.814, 8.796], [8.897, 5.492, 9.131], [8.655, 2.882, 6.975], [9.207, 1.856, 9.336], [5.243, 6.724, 12.243], [1.561, 3.494, 17.481], [2.757, 2.367, 10.47], [9.38, 1.681, 10.927], [7.491, 9.409, 8.335], [9.236, 10.458, 5.248], [0.541, 7.594, 7.766], [1.995, 8.974, 10.893], [6.641, 9.567, 5.219], [3.904, 3.24, 8.427], [10.012, 4.357, 8.797], [6.828, 9.946, 9.723], [6.643, 8.289, 7.534], [3.98, 6.835, 9.543], [7.389, 4.23, 11.333], [1.77, 8.666, 12.491], [7.672, 0.173, 7.326], [9.644, 7.968, 12.497], [0.144, 10.117, 7.533], [0.609, 8.67, 5.364], [5.844, 3.1, 6.663], [0.024, 8.908, 8.614], [0.727, 7.261, 6.165], [7.322, 1.73, 5.14], [0.438, 8.256, 13.433], [2.224, 1.223, 13.08], [3.904, 5.447, 10.355], [1.306, 0.767, 5.608], [0.179, 10.134, 5.903], [5.802, 7.999, 11.284], [0.671, 2.4, 7.581], [7.978, 5.396, 12.358], [3.73, 6.478, 6.432], [7.495, 7.1, 5.406], [4.855, 1.049, 9.706], [7.357, 3.101, 6.046], [9.87, 1.778, 19.295], [0.22, 3.964, 14.692], [7.384, 7.088, 22.432], [10.395, 3.492, 18.434], [3.349, 5.024, 12.833], [8.532, 1.838, 22.86], [2.835, 3.585, 14.92], [8.858, 3.59, 21.047], [7.371, 7.646, 17.395], [9.381, 1.283, 14.476], [3.281, 5.335, 22.858], [0.884, 3.586, 20.854], [0.845, 8.838, 22.813], [9.617, 0.075, 18.231], [8.307, 2.223, 16.031], [8.533, 8.836, 22.86], [4.352, 4.749, 15.6], [6.132, 3.59, 20.848], [1.344, 2.525, 15.786], [1.654, 5.202, 13.89], [0.691, 7.151, 18.709], [7.384, 3.588, 22.434], [3.287, 8.842, 22.856], [6.091, 8.84, 22.801], [4.723, 8.84, 21.327], [7.228, 1.974, 17.793], [9.975, 8.839, 21.338], [3.286, 1.839, 22.856], [10.381, 8.929, 19.084], [3.603, 3.588, 21.039], [2.453, 7.357, 17.936], [10.191, 6.952, 17.043], [2.682, 5.952, 15.63], [3.608, 7.089, 21.047], [4.684, 6.662, 16.825], [4.723, 1.84, 21.327], [7.387, 0.087, 22.433], [0.842, 1.84, 22.815], [9.975, 1.839, 21.339], [2.137, 3.587, 22.437], [5.984, 0.168, 18.679], [0.901, 6.983, 14.246], [8.856, 7.092, 21.042], [6.087, 5.339, 22.804], [2.137, 7.088, 22.438], [6.134, 7.087, 20.846], [0.886, 7.091, 20.853], [4.847, 5.263, 19.235], [3.607, 0.091, 21.04], [7.191, 5.314, 18.334], [4.566, 10.253, 14.214], [2.142, 0.088, 22.439], [4.986, 1.837, 19.199], [5.802, 6.934, 18.601], [10.478, 5.304, 12.559], [7.829, 9.907, 18.658], [6.14, 9.91, 16.724], [0.839, 5.343, 22.805], [2.993, 8.566, 15.598], [8.529, 5.341, 22.857], [4.72, 5.338, 21.329], [2.58, 10.164, 14.43], [6.091, 1.841, 22.8], [5.121, 8.842, 19.12], [10.195, 5.379, 19.17], [6.03, 3.58, 18.654], [6.792, 1.265, 14.844], [8.86, 0.088, 21.048], [0.885, 0.087, 20.858], [6.134, 0.088, 20.847], [8.516, 6.041, 16.913], [9.971, 5.342, 21.333], [9.596, 6.434, 11.733], [6.33, 8.022, 14.629], [5.149, 3.634, 16.911], [9.376, 10.224, 14.832], [9.028, 4.014, 16.933], [8.378, 6.047, 14.842], [8.413, 9.1, 12.405], [6.15, 9.943, 14.876], [7.985, 9.864, 13.779], [10.149, 1.745, 16.902], [7.604, 9.196, 17.135], [7.819, 1.317, 13.233], [5.793, 4.153, 11.687], [9.163, 4.669, 13.84], [8.863, 9.97, 16.388], [0.314, 9.56, 14.372], [5.782, 5.31, 14.378], [8.03, 3.311, 14.22], [6.778, 6.639, 13.711], [8.89, 0.35, 11.71]]}, "structure_after_r2SCAN": {"cell_angstrom": [10.5, 10.5, 28.0], "elements": "O O O O Si O Si O O O O O Si O O Si Si Si O Si Si O O O Si O Si O O Si O O O Si O O O O O Si Si O O Si O O O O O Si Si O O O O O O Si Si O Si O O O Si Si O O Si O O Si O O Hf Hf O O O O O O O O O Hf Hf O Hf O Hf Hf Hf Hf O O Hf O Hf O O O O O O O O Hf Hf O Hf Hf Hf O O O Hf O O O O O O Hf O Hf O O O O O O Hf Hf O O O Hf O O O O Hf Hf Be O O Be O O Be Ti O O Be Ti O Ti O O O O Ti O", "tags": "10110000110111101011100100001110110111110001000101110100000011100101001011211212112221121211122221221211121222221122222121121111121221211112221211111111111111111111", "positions_angstrom": [[5.498, 7.386, 9.766], [8.443, 6.073, 7.681], [2.264, 0.723, 15.871], [5.01, 9.363, 11.394], [9.724, 2.888, 8.162], [2.887, 0.908, 7.867], [4.263, 3.494, 6.834], [10.034, 6.24, 5.671], [0.626, 8.98, 10.074], [2.451, -0.012, 10.819], [4.219, 4.968, 6.168], [9.449, 6.48, 10.208], [3.541, 1.826, 9.136], [7.286, 8.078, 11.88], [2.962, 7.875, 10.209], [7.697, 0.242, 5.692], [1.927, 1.39, 11.498], [8.454, 5.959, 6.048], [6.364, 1.011, 11.938], [4.592, 5.208, 11.787], [3.153, 7.201, 16.385], [3.634, 6.554, 8.029], [2.22, 6.694, 5.865], [0.384, 1.868, 11.308], [1.938, 1.7, 6.78], [7.77, 4.581, 5.457], [6.352, 8.117, 5.951], [4.83, 7.526, 5.807], [7.606, 4.644, 9.767], [5.745, 0.177, 10.707], [8.335, 2.811, 11.583], [3.028, 2.708, 6.078], [8.91, 8.823, 8.808], [8.893, 5.487, 9.121], [8.655, 2.882, 6.975], [9.204, 1.828, 9.296], [5.302, 6.688, 12.192], [1.567, 3.416, 17.357], [2.718, 2.362, 10.455], [9.359, 1.622, 10.878], [7.491, 9.409, 8.335], [9.236, 10.458, 5.248], [0.541, 7.594, 7.766], [2.011, 8.959, 10.885], [6.641, 9.567, 5.219], [3.904, 3.24, 8.427], [10.012, 4.357, 8.797], [6.8, 9.942, 9.699], [6.643, 8.289, 7.534], [3.986, 6.817, 9.539], [7.391, 4.191, 11.292], [1.78, 8.644, 12.478], [7.672, 0.173, 7.326], [9.656, 7.944, 12.452], [0.144, 10.117, 7.533], [0.609, 8.67, 5.364], [5.844, 3.1, 6.663], [0.024, 8.908, 8.614], [0.727, 7.261, 6.165], [7.322, 1.73, 5.14], [0.437, 8.218, 13.406], [2.176, 1.215, 13.075], [3.907, 5.427, 10.348], [1.306, 0.767, 5.608], [0.179, 10.134, 5.903], [5.833, 7.976, 11.238], [0.671, 2.4, 7.581], [7.978, 5.352, 12.312], [3.73, 6.478, 6.432], [7.495, 7.1, 5.406], [4.825, 1.042, 9.71], [7.357, 3.101, 6.046], [9.805, 1.726, 19.153], [0.219, 3.895, 14.607], [7.305, 7.015, 22.276], [10.405, 3.423, 18.311], [3.414, 5.025, 12.848], [8.453, 1.765, 22.704], [2.815, 3.52, 14.806], [8.779, 3.516, 20.891], [7.364, 7.586, 17.291], [9.372, 1.238, 14.362], [3.203, 5.261, 22.702], [0.805, 3.512, 20.698], [0.766, 8.764, 22.657], [9.564, 0.015, 18.128], [8.309, 2.178, 15.947], [8.454, 8.763, 22.704], [4.339, 4.702, 15.452], [6.054, 3.517, 20.691], [1.363, 2.429, 15.672], [1.65, 5.148, 13.827], [0.678, 7.104, 18.568], [7.305, 3.515, 22.278], [3.209, 8.768, 22.7], [6.013, 8.766, 22.645], [4.645, 8.767, 21.171], [7.207, 1.938, 17.668], [9.897, 8.765, 21.182], [3.208, 1.765, 22.7], [10.302, 8.844, 18.947], [3.524, 3.515, 20.883], [2.45, 7.342, 17.829], [10.201, 6.935, 16.897], [2.63, 5.865, 15.574], [3.529, 7.016, 20.891], [4.669, 6.586, 16.682], [4.644, 1.767, 21.17], [7.308, 0.014, 22.277], [0.764, 1.766, 22.659], [9.896, 1.766, 21.183], [2.058, 3.514, 22.281], [5.902, 0.084, 18.539], [0.895, 6.93, 14.191], [8.777, 7.018, 20.886], [6.008, 5.266, 22.648], [2.058, 7.015, 22.282], [6.055, 7.014, 20.689], [0.807, 7.018, 20.697], [4.785, 5.195, 19.077], [3.528, 0.018, 20.884], [7.157, 5.236, 18.236], [4.563, 10.234, 14.096], [2.063, 0.014, 22.282], [4.925, 1.767, 19.041], [5.775, 6.854, 18.471], [10.475, 5.268, 12.499], [7.765, 9.86, 18.529], [6.11, 9.841, 16.595], [0.76, 5.269, 22.649], [3.011, 8.476, 15.459], [8.451, 5.268, 22.7], [4.642, 5.264, 21.173], [2.598, 10.102, 14.366], [6.012, 1.768, 22.644], [5.057, 8.764, 18.97], [10.126, 5.334, 18.986], [5.969, 3.508, 18.511], [6.78, 1.235, 14.764], [8.781, 0.015, 20.891], [0.807, 0.014, 20.702], [6.056, 0.014, 20.691], [8.536, 5.986, 16.871], [9.892, 5.268, 21.176], [9.621, 6.43, 11.699], [6.316, 7.993, 14.541], [5.124, 3.582, 16.749], [9.346, 10.181, 14.738], [9.026, 3.958, 16.808], [8.398, 6.011, 14.793], [8.436, 9.113, 12.306], [6.147, 9.896, 14.76], [7.978, 9.828, 13.705], [10.152, 1.68, 16.782], [7.567, 9.142, 17.031], [7.803, 1.298, 13.185], [5.798, 4.099, 11.645], [9.176, 4.629, 13.791], [8.81, 9.945, 16.282], [0.289, 9.523, 14.333], [5.825, 5.268, 14.291], [8.03, 3.27, 14.127], [6.82, 6.601, 13.657], [8.855, 0.282, 11.623]]}, "run_times": ["melt and quench of 2 cells with the learned potential PET-MAD, 64 runs (164 atoms): 2,217 to 6,527 s each on 4 vCPUs (AMD EPYC, Intel Xeon).", "r²SCAN relaxation, 128 runs (164 atoms): 104 to 839 s each on 16 vCPUs (AMD EPYC, Intel Xeon).", "HSE06 single point, 4 runs (164 atoms): 380 to 562 s each on 16 vCPUs (AMD EPYC)."]}